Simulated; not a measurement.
{"material": "amorphous Ti₀.₈Si₀.₂O₂ on 4H-SiC", "family": "amorphous insulators on GaN and silicon carbide", "design": {"channel": "4H-SiC", "host": "Ti", "guest": "Si", "share": 0.2, "nitrogen": 0}, "what": "one periodic stack of amorphous Ti₀.₈Si₀.₂O₂ and 4H-SiC(0001), with two interfaces", "formula": "Ti28C120H24O82Si127", "method": "Quenched from the melt with the learned potential PET-MAD, and partly relaxed in r²SCAN with the channel's inner planes held. The barriers use this stack's line-up, HSE06 edges for the channel, and dielectric-dependent PBE0 edges for the vibrating glass. The channel is two mirrored halves, whose backs are capped with hydrogen and face each other across a gap.", "check_against_measurements": {"summary": "Barriers for holes were compared with 18 photoemission values from three groups, mostly of simple oxides on GaN. A change of insulator within one group's values was 0.63 eV off, against 1.03 eV for predicting no change, but among the metal oxides alone it was hardly better than predicting no change. Barriers for electrons failed the same check (1.6 eV off, no better than no change), and oxynitrides, the interface's own dipole and the other properties are unchecked.", "properties": {"barrier for holes": {"bar": "missed, with an error in a change of 0.63 eV, where 0.5 was allowed and predicting no change gives 1.03", "least_change_taken_as_resolved": "0.65 eV"}}, "failed": {"barrier for electrons": "an error in a change of 1.63 eV, against a bar of 0.50 and 1.60 for predicting no change"}}, "caveats": ["The hybrid's gaps of these glasses can miss those of real films by about 2 eV either way. Silica's is 9.9 eV against a measured 8.9 (Afanas'ev and Stesmans, 2000), and MgO's barriers on GaN are 2.3 eV for holes and 0.1 for electrons, against a measured 1.2 and 2.8 (Supardan and colleagues, 2019)."], "caution": "Some of these results are doubtful; see the notes after them.", "quench_ps": 13.8, "barriers_ev": {"electrons": -0.002, "holes": 2.119}, "r2scan_gap_at_one_k_point_ev": 1.929, "largest_force_left_ev_angstrom": 0.728, "structure_from_learned_potential": {"lattice_angstrom": [[9.228, 5.328, 0.0], [-9.228, 5.328, 0.0], [0.0, 0.0, 46.104]], "sites_fractional": [["Si", 0.9984, 0.5017, 0.5951], ["Si", 0.1641, 0.8333, 0.596], ["Si", 0.9976, 0.0052, 0.5959], ["Si", 0.1662, 0.3361, 0.5933], ["Si", 0.3294, 0.6673, 0.5943], ["Si", 0.3265, 0.1648, 0.5939], ["Si", 0.4971, 0.5056, 0.5937], ["Si", 0.6663, 0.8365, 0.5935], ["Si", 0.495, 0.002, 0.594], ["Si", 0.6617, 0.3354, 0.5934], ["Si", 0.8278, 0.6679, 0.5944], ["Si", 0.8337, 0.172, 0.5955], ["C", 0.1631, 0.6682, 0.5811], ["C", 0.3281, 0.9996, 0.5804], ["C", 0.1631, 0.1677, 0.5803], ["C", 0.3311, 0.5026, 0.5798], ["C", 0.4978, 0.8353, 0.5812], ["C", 0.494, 0.3346, 0.5809], ["C", 0.6643, 0.6692, 0.5797], ["C", 0.8324, 0.0047, 0.581], ["C", 0.6654, 0.1685, 0.5813], ["C", 0.832, 0.5022, 0.5811], ["C", 0.9979, 0.8362, 0.5825], ["C", 0.9984, 0.3362, 0.5809], ["Si", 0.1658, 0.6669, 0.5401], ["Si", 0.3319, 0.9995, 0.5398], ["Si", 0.1659, 0.1664, 0.5397], ["Si", 0.333, 0.5005, 0.5395], ["Si", 0.4995, 0.8335, 0.54], ["Si", 0.4985, 0.3334, 0.5398], ["Si", 0.6663, 0.6671, 0.5394], ["Si", 0.8335, 0.0011, 0.5401], ["Si", 0.6668, 0.1668, 0.5401], ["Si", 0.8336, 0.5006, 0.54], ["Si", 0.9999, 0.8341, 0.5407], ["Si", 0.9996, 0.3338, 0.54], ["C", 0.1667, 0.5, 0.5262], ["C", 0.3333, 0.8333, 0.5262], ["C", 0.1667, 1.0, 0.5262], ["C", 0.3333, 0.3333, 0.5262], ["C", 0.5, 0.6667, 0.5262], ["C", 0.5, 0.1667, 0.5262], ["C", 0.6667, 0.5, 0.5262], ["C", 0.8333, 0.8333, 0.5262], ["C", 0.6667, 1.0, 0.5262], ["C", 0.8333, 0.3333, 0.5262], ["C", 0.0, 0.6667, 0.5262], ["C", 0.0, 0.1667, 0.5262], ["Si", 0.1667, 0.5, 0.4852], ["Si", 0.3333, 0.8333, 0.4852], ["Si", 0.1667, 1.0, 0.4852], ["Si", 0.3333, 0.3333, 0.4852], ["Si", 0.5, 0.6667, 0.4852], ["Si", 0.5, 0.1667, 0.4852], ["Si", 0.6667, 0.5, 0.4852], ["Si", 0.8333, 0.8333, 0.4852], ["Si", 0.6667, 1.0, 0.4852], ["Si", 0.8333, 0.3333, 0.4852], ["Si", 0.0, 0.6667, 0.4852], ["Si", 0.0, 0.1667, 0.4852], ["C", 0.1667, 0.6667, 0.4715], ["C", 0.3333, 0.0, 0.4715], ["C", 0.1667, 0.1667, 0.4715], ["C", 0.3333, 0.5, 0.4715], ["C", 0.5, 0.8333, 0.4715], ["C", 0.5, 0.3333, 0.4715], ["C", 0.6667, 0.6667, 0.4715], ["C", 0.8333, 0.0, 0.4715], ["C", 0.6667, 0.1667, 0.4715], ["C", 0.8333, 0.5, 0.4715], ["C", 0.0, 0.8333, 0.4715], ["C", 0.0, 0.3333, 0.4715], ["Si", 0.1667, 0.6667, 0.4305], ["Si", 0.3333, 0.0, 0.4305], ["Si", 0.1667, 0.1667, 0.4305], ["Si", 0.3333, 0.5, 0.4305], ["Si", 0.5, 0.8333, 0.4305], ["Si", 0.5, 0.3333, 0.4305], ["Si", 0.6667, 0.6667, 0.4305], ["Si", 0.8333, 0.0, 0.4305], ["Si", 0.6667, 0.1667, 0.4305], ["Si", 0.8333, 0.5, 0.4305], ["Si", 0.0, 0.8333, 0.4305], ["Si", 0.0, 0.3333, 0.4305], ["C", 1.0, 0.5, 0.417], ["C", 0.1667, 0.8333, 0.417], ["C", 0.0, 0.0, 0.417], ["C", 0.1667, 0.3333, 0.417], ["C", 0.3333, 0.6667, 0.417], ["C", 0.3333, 0.1667, 0.417], ["C", 0.5, 0.5, 0.417], ["C", 0.6667, 0.8333, 0.417], ["C", 0.5, 1.0, 0.417], ["C", 0.6667, 0.3333, 0.417], ["C", 0.8333, 0.6667, 0.417], ["C", 0.8333, 0.1667, 0.417], ["Si", 1.0, 0.5, 0.3759], ["Si", 0.1667, 0.8333, 0.3759], ["Si", 0.0, 0.0, 0.3759], ["Si", 0.1667, 0.3333, 0.3759], ["Si", 0.3333, 0.6667, 0.3759], ["Si", 0.3333, 0.1667, 0.3759], ["Si", 0.5, 0.5, 0.3759], ["Si", 0.6667, 0.8333, 0.3759], ["Si", 0.5, 1.0, 0.3759], ["Si", 0.6667, 0.3333, 0.3759], ["Si", 0.8333, 0.6667, 0.3759], ["Si", 0.8333, 0.1667, 0.3759], ["C", 0.1667, 0.6667, 0.3623], ["C", 0.3333, 0.0, 0.3623], ["C", 0.1667, 0.1667, 0.3623], ["C", 0.3333, 0.5, 0.3623], ["C", 0.5, 0.8333, 0.3623], ["C", 0.5, 0.3333, 0.3623], ["C", 0.6667, 0.6667, 0.3623], ["C", 0.8333, 0.0, 0.3623], ["C", 0.6667, 0.1667, 0.3623], ["C", 0.8333, 0.5, 0.3623], ["C", 0.0, 0.8333, 0.3623], ["C", 0.0, 0.3333, 0.3623], ["H", 0.1667, 0.6667, 0.3391], ["H", 0.3333, 0.0, 0.3391], ["H", 0.1667, 0.1667, 0.3391], ["H", 0.3333, 0.5, 0.3391], ["H", 0.5, 0.8333, 0.3391], ["H", 0.5, 0.3333, 0.3391], ["H", 0.6667, 0.6667, 0.3391], ["H", 0.8333, 0.0, 0.3391], ["H", 0.6667, 0.1667, 0.3391], ["H", 0.8333, 0.5, 0.3391], ["H", 0.0, 0.8333, 0.3391], ["H", 0.0, 0.3333, 0.3391], ["Si", 0.0023, 0.5024, 0.0015], ["Si", 0.1703, 0.8381, 0.0015], ["Si", 0.0078, 0.0072, 0.9988], ["Si", 0.1707, 0.3379, 0.0023], ["Si", 0.3342, 0.668, 0.9996], ["Si", 0.3357, 0.168, 0.0002], ["Si", 0.4997, 0.5057, 0.9987], ["Si", 0.6728, 0.8398, 0.9974], ["Si", 0.5033, 0.0061, 0.9997], ["Si", 0.6715, 0.3361, 0.0005], ["Si", 0.8378, 0.6699, 0.9998], ["Si", 0.839, 0.173, 0.9998], ["C", 0.1692, 0.67, 0.0136], ["C", 0.3371, 0.0034, 0.0146], ["C", 0.1708, 0.1702, 0.0141], ["C", 0.3364, 0.5045, 0.0145], ["C", 0.5036, 0.8369, 0.0118], ["C", 0.503, 0.338, 0.0121], ["C", 0.6694, 0.6708, 0.0119], ["C", 0.8387, 0.0044, 0.0121], ["C", 0.6707, 0.1696, 0.014], ["C", 0.8353, 0.5031, 0.0141], ["C", 0.0021, 0.838, 0.0135], ["C", 0.0035, 0.3368, 0.0148], ["Si", 0.1673, 0.6672, 0.0547], ["Si", 0.3342, 0.0007, 0.0549], ["Si", 0.1671, 0.1667, 0.0548], ["Si", 0.3342, 0.501, 0.0549], ["Si", 0.5009, 0.834, 0.0538], ["Si", 0.5004, 0.3343, 0.054], ["Si", 0.6669, 0.6676, 0.0538], ["Si", 0.8341, 0.0004, 0.0538], ["Si", 0.6673, 0.167, 0.0546], ["Si", 0.8333, 0.5004, 0.0548], ["Si", 1.0, 0.8344, 0.0545], ["Si", 0.0002, 0.3336, 0.0551], ["C", 0.1667, 0.5, 0.0681], ["C", 0.3333, 0.8333, 0.0681], ["C", 0.1667, 1.0, 0.0681], ["C", 0.3333, 0.3333, 0.0681], ["C", 0.5, 0.6667, 0.0681], ["C", 0.5, 0.1667, 0.0681], ["C", 0.6667, 0.5, 0.0681], ["C", 0.8333, 0.8333, 0.0681], ["C", 0.6667, 1.0, 0.0681], ["C", 0.8333, 0.3333, 0.0681], ["C", 0.0, 0.6667, 0.0681], ["C", 0.0, 0.1667, 0.0681], ["Si", 0.1667, 0.5, 0.1092], ["Si", 0.3333, 0.8333, 0.1092], ["Si", 0.1667, 1.0, 0.1092], ["Si", 0.3333, 0.3333, 0.1092], ["Si", 0.5, 0.6667, 0.1092], ["Si", 0.5, 0.1667, 0.1092], ["Si", 0.6667, 0.5, 0.1092], ["Si", 0.8333, 0.8333, 0.1092], ["Si", 0.6667, 1.0, 0.1092], ["Si", 0.8333, 0.3333, 0.1092], ["Si", 0.0, 0.6667, 0.1092], ["Si", 0.0, 0.1667, 0.1092], ["C", 0.1667, 0.6667, 0.1229], ["C", 0.3333, 0.0, 0.1229], ["C", 0.1667, 0.1667, 0.1229], ["C", 0.3333, 0.5, 0.1229], ["C", 0.5, 0.8333, 0.1229], ["C", 0.5, 0.3333, 0.1229], ["C", 0.6667, 0.6667, 0.1229], ["C", 0.8333, 0.0, 0.1229], ["C", 0.6667, 0.1667, 0.1229], ["C", 0.8333, 0.5, 0.1229], ["C", 0.0, 0.8333, 0.1229], ["C", 0.0, 0.3333, 0.1229], ["Si", 0.1667, 0.6667, 0.1638], ["Si", 0.3333, 0.0, 0.1638], ["Si", 0.1667, 0.1667, 0.1638], ["Si", 0.3333, 0.5, 0.1638], ["Si", 0.5, 0.8333, 0.1638], ["Si", 0.5, 0.3333, 0.1638], ["Si", 0.6667, 0.6667, 0.1638], ["Si", 0.8333, 0.0, 0.1638], ["Si", 0.6667, 0.1667, 0.1638], ["Si", 0.8333, 0.5, 0.1638], ["Si", 0.0, 0.8333, 0.1638], ["Si", 0.0, 0.3333, 0.1638], ["C", 1.0, 0.5, 0.1774], ["C", 0.1667, 0.8333, 0.1774], ["C", 0.0, 0.0, 0.1774], ["C", 0.1667, 0.3333, 0.1774], ["C", 0.3333, 0.6667, 0.1774], ["C", 0.3333, 0.1667, 0.1774], ["C", 0.5, 0.5, 0.1774], ["C", 0.6667, 0.8333, 0.1774], ["C", 0.5, 1.0, 0.1774], ["C", 0.6667, 0.3333, 0.1774], ["C", 0.8333, 0.6667, 0.1774], ["C", 0.8333, 0.1667, 0.1774], ["Si", 1.0, 0.5, 0.2184], ["Si", 0.1667, 0.8333, 0.2184], ["Si", 0.0, 0.0, 0.2184], ["Si", 0.1667, 0.3333, 0.2184], ["Si", 0.3333, 0.6667, 0.2184], ["Si", 0.3333, 0.1667, 0.2184], ["Si", 0.5, 0.5, 0.2184], ["Si", 0.6667, 0.8333, 0.2184], ["Si", 0.5, 1.0, 0.2184], ["Si", 0.6667, 0.3333, 0.2184], ["Si", 0.8333, 0.6667, 0.2184], ["Si", 0.8333, 0.1667, 0.2184], ["C", 0.1667, 0.6667, 0.2321], ["C", 0.3333, 0.0, 0.2321], ["C", 0.1667, 0.1667, 0.2321], ["C", 0.3333, 0.5, 0.2321], ["C", 0.5, 0.8333, 0.2321], ["C", 0.5, 0.3333, 0.2321], ["C", 0.6667, 0.6667, 0.2321], ["C", 0.8333, 0.0, 0.2321], ["C", 0.6667, 0.1667, 0.2321], ["C", 0.8333, 0.5, 0.2321], ["C", 0.0, 0.8333, 0.2321], ["C", 0.0, 0.3333, 0.2321], ["H", 0.1667, 0.6667, 0.2553], ["H", 0.3333, 0.0, 0.2553], ["H", 0.1667, 0.1667, 0.2553], ["H", 0.3333, 0.5, 0.2553], ["H", 0.5, 0.8333, 0.2553], ["H", 0.5, 0.3333, 0.2553], ["H", 0.6667, 0.6667, 0.2553], ["H", 0.8333, 0.0, 0.2553], ["H", 0.6667, 0.1667, 0.2553], ["H", 0.8333, 0.5, 0.2553], ["H", 0.0, 0.8333, 0.2553], ["H", 0.0, 0.3333, 0.2553], ["O", 0.1683, 0.511, 0.6707], ["O", 0.5031, 0.0193, 0.7689], ["Ti", 0.3347, 0.8681, 0.7548], ["O", 0.8991, 0.8688, 0.7393], ["Ti", 0.8614, 0.351, 0.9419], ["O", 0.791, 0.3418, 0.6719], ["O", 0.3826, 0.789, 0.726], ["Si", 0.4257, 0.0596, 0.8539], ["O", 0.649, 0.3397, 0.6278], ["O", 0.4602, 0.6731, 0.8018], ["Ti", 0.6885, 0.8394, 0.9218], ["O", 0.4893, 0.6564, 0.6763], ["O", 0.2857, 0.3814, 0.8052], ["O", 0.1771, 0.2515, 0.7272], ["Ti", 0.1743, 0.7418, 0.8861], ["O", 0.7511, 0.9209, 0.7781], ["O", 0.2338, 0.4872, 0.7594], ["O", 0.3016, 0.8957, 0.8627], ["O", 0.3469, 0.0556, 0.9173], ["Si", 0.5642, 0.1501, 0.7923], ["Ti", 0.9155, 0.514, 0.7258], ["O", 0.0674, 0.1012, 0.837], ["O", 0.2439, 0.7325, 0.7831], ["O", 0.6794, 0.3279, 0.9646], ["Ti", 0.9357, 0.9881, 0.8104], ["O", 0.0702, 0.4399, 0.8114], ["Ti", 0.6522, 0.7459, 0.7989], ["O", 0.5084, 0.3227, 0.9186], ["O", 0.6432, 0.484, 0.6732], ["Ti", 0.2608, 0.1101, 0.7276], ["O", 0.1718, 0.8533, 0.9663], ["O", 0.1693, 0.8278, 0.6319], ["O", 0.9669, 0.6674, 0.7503], ["O", 0.6378, 0.8207, 0.7261], ["Ti", 0.9547, 0.3495, 0.6607], ["O", 0.9781, 0.3778, 0.7053], ["O", 0.3252, 0.6527, 0.9642], ["Ti", 0.3432, 0.2282, 0.9002], ["O", 0.3819, 0.18, 0.8652], ["O", 0.6812, 0.8413, 0.6289], ["Ti", 0.1753, 0.1704, 0.657], ["O", 0.077, 0.8056, 0.9138], ["O", 0.686, 0.8527, 0.9618], ["O", 0.582, 0.2943, 0.7764], ["Ti", 0.3724, 0.555, 0.9376], ["O", 0.453, 0.091, 0.8194], ["Si", 0.6416, 0.3374, 0.6626], ["O", 0.6847, 0.199, 0.9179], ["O", 0.3037, 0.1434, 0.6297], ["Ti", 0.3277, 0.5076, 0.6551], ["O", 0.8465, 0.1824, 0.6315], ["Ti", 0.8037, 0.9801, 0.6576], ["O", 0.7979, 0.8265, 0.6749], ["Ti", 0.1014, 0.2377, 0.9338], ["O", 0.4839, 0.4463, 0.7513], ["O", 0.7368, 0.0014, 0.8991], ["O", 0.8679, 0.4948, 0.9158], ["Ti", 0.1767, 0.9847, 0.9408], ["O", 0.7287, 0.2035, 0.8033], ["O", 0.8535, 0.1941, 0.9647], ["Si", 0.907, 0.7652, 0.765], ["O", 0.2627, 0.1653, 0.7662], ["O", 0.9997, 0.8817, 0.7907], ["O", 0.6575, 0.9775, 0.6782], ["Ti", 0.1251, 0.2912, 0.827], ["O", 0.743, 0.6642, 0.7787], ["O", 0.1523, 0.3867, 0.8617], ["O", 0.3008, 0.343, 0.6732], ["O", 0.9991, 0.0259, 0.6313], ["Ti", 0.3597, 0.0161, 0.6569], ["O", 0.0015, 0.3241, 0.9189], ["Ti", 0.5161, 0.8154, 0.6982], ["O", 0.8495, 0.6701, 0.9644], ["O", 0.804, 0.6616, 0.6294], ["O", 0.8531, 0.0923, 0.7332], ["O", 0.3273, 0.8462, 0.6755], ["O", 0.0366, 0.0276, 0.9628], ["O", 0.5051, 0.6957, 0.9151], ["O", 0.988, 0.4914, 0.9663], ["Ti", 0.6722, 0.6521, 0.6562], ["O", 0.0004, 0.4986, 0.6312], ["Si", 0.7839, 0.9258, 0.7431], ["O", 0.576, 0.0836, 0.8678], ["Si", 0.5663, 0.3541, 0.7451], ["O", 0.3334, 0.154, 0.9646], ["O", 0.1391, 0.1063, 0.9133], ["Ti", 0.8884, 0.6677, 0.9263], ["O", 0.4546, 0.2193, 0.7246], ["O", 0.0243, 0.6345, 0.69], ["O", 0.9814, 0.1803, 0.7947], ["O", 0.5059, 0.1822, 0.6718], ["Si", 0.7186, 0.1372, 0.8874], ["Ti", 0.0393, 0.4373, 0.8813], ["O", 0.2254, 0.9328, 0.7369], ["O", 0.5057, 0.0294, 0.9646], ["Ti", 0.5217, 0.1747, 0.9394], ["Ti", 0.0082, 0.2329, 0.7146], ["O", 0.7216, 0.4403, 0.7281], ["O", 0.8577, 0.2696, 0.8717], ["O", 0.7712, 0.8462, 0.8288], ["O", 0.9215, 0.3951, 0.7563], ["O", 0.0409, 0.5993, 0.8643], ["O", 0.1767, 0.338, 0.6286], ["O", 0.4828, 0.5168, 0.9633], ["O", 0.2034, 0.6072, 0.9034], ["O", 0.7884, 0.7501, 0.9113], ["Ti", 0.2981, 0.3495, 0.764], ["Ti", 0.2601, 0.5774, 0.7926], ["O", 0.4764, 0.0069, 0.6287], ["O", 0.2781, 0.3713, 0.9159], ["O", 0.2106, 0.0625, 0.6827], ["O", 0.1758, 0.3423, 0.9668], ["Ti", 0.1562, 0.6823, 0.6622], ["Ti", 0.9111, 0.309, 0.7894], ["O", 0.317, 0.6544, 0.6293], ["O", 0.4972, 0.5284, 0.629], ["O", 0.9871, 0.172, 0.6757]]}, "structure_after_r2scan": {"lattice_angstrom": [[9.228, 5.328, 0.0], [-9.228, 5.328, 0.0], [0.0, 0.0, 46.104]], "sites_fractional": [["Si", 0.9986, 0.4991, 0.5945], ["Si", 0.164, 0.8312, 0.5951], ["Si", 0.9984, 0.0034, 0.5958], ["Si", 0.1661, 0.3343, 0.5936], ["Si", 0.3299, 0.6666, 0.5944], ["Si", 0.327, 0.1628, 0.5943], ["Si", 0.4983, 0.504, 0.5934], ["Si", 0.6679, 0.8358, 0.5941], ["Si", 0.4959, 0.0005, 0.5941], ["Si", 0.6634, 0.3338, 0.5935], ["Si", 0.8287, 0.6658, 0.594], ["Si", 0.8345, 0.1704, 0.5956], ["C", 0.1637, 0.6663, 0.5807], ["C", 0.3292, 0.9986, 0.5804], ["C", 0.1641, 0.1666, 0.5807], ["C", 0.3314, 0.5011, 0.5802], ["C", 0.499, 0.8341, 0.5816], ["C", 0.4953, 0.3329, 0.5813], ["C", 0.665, 0.6684, 0.5799], ["C", 0.8332, 0.0034, 0.5813], ["C", 0.6659, 0.167, 0.5814], ["C", 0.8323, 0.5003, 0.5809], ["C", 0.9981, 0.8348, 0.5823], ["C", 0.999, 0.334, 0.5808], ["Si", 0.1659, 0.6665, 0.5399], ["Si", 0.3322, 0.9994, 0.5398], ["Si", 0.166, 0.1663, 0.5399], ["Si", 0.3329, 0.5001, 0.5396], ["Si", 0.4998, 0.8333, 0.5401], ["Si", 0.4985, 0.3329, 0.5399], ["Si", 0.6663, 0.6671, 0.5395], ["Si", 0.8336, 0.0009, 0.5401], ["Si", 0.667, 0.1665, 0.5401], ["Si", 0.8336, 0.5002, 0.5399], ["Si", 0.9998, 0.8339, 0.5405], ["Si", 0.9996, 0.3333, 0.5399], ["C", 0.1667, 0.5, 0.5262], ["C", 0.3333, 0.8333, 0.5262], ["C", 0.1667, 1.0, 0.5262], ["C", 0.3333, 0.3333, 0.5262], ["C", 0.5, 0.6667, 0.5262], ["C", 0.5, 0.1667, 0.5262], ["C", 0.6667, 0.5, 0.5262], ["C", 0.8333, 0.8333, 0.5262], ["C", 0.6667, 1.0, 0.5262], ["C", 0.8333, 0.3333, 0.5262], ["C", 0.0, 0.6667, 0.5262], ["C", 0.0, 0.1667, 0.5262], ["Si", 0.1667, 0.5, 0.4852], ["Si", 0.3333, 0.8333, 0.4852], ["Si", 0.1667, 1.0, 0.4852], ["Si", 0.3333, 0.3333, 0.4852], ["Si", 0.5, 0.6667, 0.4852], ["Si", 0.5, 0.1667, 0.4852], ["Si", 0.6667, 0.5, 0.4852], ["Si", 0.8333, 0.8333, 0.4852], ["Si", 0.6667, 1.0, 0.4852], ["Si", 0.8333, 0.3333, 0.4852], ["Si", 0.0, 0.6667, 0.4852], ["Si", 0.0, 0.1667, 0.4852], ["C", 0.1667, 0.6667, 0.4715], ["C", 0.3333, 0.0, 0.4715], ["C", 0.1667, 0.1667, 0.4715], ["C", 0.3333, 0.5, 0.4715], ["C", 0.5, 0.8333, 0.4715], ["C", 0.5, 0.3333, 0.4715], ["C", 0.6667, 0.6667, 0.4715], ["C", 0.8333, 0.0, 0.4715], ["C", 0.6667, 0.1667, 0.4715], ["C", 0.8333, 0.5, 0.4715], ["C", 0.0, 0.8333, 0.4715], ["C", 0.0, 0.3333, 0.4715], ["Si", 0.1667, 0.6667, 0.4305], ["Si", 0.3333, 0.0, 0.4305], ["Si", 0.1667, 0.1667, 0.4305], ["Si", 0.3333, 0.5, 0.4305], ["Si", 0.5, 0.8333, 0.4305], ["Si", 0.5, 0.3333, 0.4305], ["Si", 0.6667, 0.6667, 0.4305], ["Si", 0.8333, 0.0, 0.4305], ["Si", 0.6667, 0.1667, 0.4305], ["Si", 0.8333, 0.5, 0.4305], ["Si", 0.0, 0.8333, 0.4305], ["Si", 0.0, 0.3333, 0.4305], ["C", 1.0, 0.5, 0.417], ["C", 0.1667, 0.8333, 0.417], ["C", 0.0, 0.0, 0.417], ["C", 0.1667, 0.3333, 0.417], ["C", 0.3333, 0.6667, 0.417], ["C", 0.3333, 0.1667, 0.417], ["C", 0.5, 0.5, 0.417], ["C", 0.6667, 0.8333, 0.417], ["C", 0.5, 1.0, 0.417], ["C", 0.6667, 0.3333, 0.417], ["C", 0.8333, 0.6667, 0.417], ["C", 0.8333, 0.1667, 0.417], ["Si", 1.0, 0.5, 0.3759], ["Si", 0.1667, 0.8333, 0.3759], ["Si", 0.0, 0.0, 0.3759], ["Si", 0.1667, 0.3333, 0.3759], ["Si", 0.3333, 0.6667, 0.3759], ["Si", 0.3333, 0.1667, 0.3759], ["Si", 0.5, 0.5, 0.3759], ["Si", 0.6667, 0.8333, 0.3759], ["Si", 0.5, 1.0, 0.3759], ["Si", 0.6667, 0.3333, 0.3759], ["Si", 0.8333, 0.6667, 0.3759], ["Si", 0.8333, 0.1667, 0.3759], ["C", 0.1667, 0.6667, 0.3623], ["C", 0.3333, 0.0, 0.3623], ["C", 0.1667, 0.1667, 0.3623], ["C", 0.3333, 0.5, 0.3623], ["C", 0.5, 0.8333, 0.3623], ["C", 0.5, 0.3333, 0.3623], ["C", 0.6667, 0.6667, 0.3623], ["C", 0.8333, 0.0, 0.3623], ["C", 0.6667, 0.1667, 0.3623], ["C", 0.8333, 0.5, 0.3623], ["C", 0.0, 0.8333, 0.3623], ["C", 0.0, 0.3333, 0.3623], ["H", 0.1667, 0.6667, 0.3391], ["H", 0.3333, 0.0, 0.3391], ["H", 0.1667, 0.1667, 0.3391], ["H", 0.3333, 0.5, 0.3391], ["H", 0.5, 0.8333, 0.3391], ["H", 0.5, 0.3333, 0.3391], ["H", 0.6667, 0.6667, 0.3391], ["H", 0.8333, 0.0, 0.3391], ["H", 0.6667, 0.1667, 0.3391], ["H", 0.8333, 0.5, 0.3391], ["H", 0.0, 0.8333, 0.3391], ["H", 0.0, 0.3333, 0.3391], ["Si", 0.0009, 0.4986, 0.0013], ["Si", 0.1689, 0.8341, 0.0018], ["Si", 0.0068, 0.0042, 0.9987], ["Si", 0.1698, 0.3351, 0.0021], ["Si", 0.3329, 0.664, 0.9996], ["Si", 0.3343, 0.1639, 0.0], ["Si", 0.4991, 0.5012, 0.9992], ["Si", 0.6709, 0.8352, 0.9979], ["Si", 0.502, 0.0021, 0.0001], ["Si", 0.6704, 0.3323, 0.0004], ["Si", 0.8373, 0.6668, 0.9999], ["Si", 0.8371, 0.169, 0.0004], ["C", 0.168, 0.6664, 0.0135], ["C", 0.3356, 0.0, 0.0146], ["C", 0.1702, 0.1677, 0.0139], ["C", 0.3357, 0.5012, 0.0145], ["C", 0.5022, 0.8333, 0.0119], ["C", 0.502, 0.3339, 0.0121], ["C", 0.6687, 0.6673, 0.0121], ["C", 0.8373, 0.0007, 0.0122], ["C", 0.6694, 0.1665, 0.0142], ["C", 0.8344, 0.5, 0.014], ["C", 0.0014, 0.8354, 0.0135], ["C", 0.0028, 0.3339, 0.0147], ["Si", 0.167, 0.6664, 0.0546], ["Si", 0.3339, 0.0002, 0.0549], ["Si", 0.1671, 0.1663, 0.0547], ["Si", 0.3339, 0.5004, 0.0549], ["Si", 0.5005, 0.8333, 0.0538], ["Si", 0.5001, 0.3334, 0.0541], ["Si", 0.6668, 0.6668, 0.0539], ["Si", 0.834, 0.9998, 0.0539], ["Si", 0.6671, 0.1665, 0.0547], ["Si", 0.8332, 0.4997, 0.0547], ["Si", 0.9998, 0.8339, 0.0545], ["Si", 0.0002, 0.3333, 0.0551], ["C", 0.1667, 0.5, 0.0681], ["C", 0.3333, 0.8333, 0.0681], ["C", 0.1667, 1.0, 0.0681], ["C", 0.3333, 0.3333, 0.0681], ["C", 0.5, 0.6667, 0.0681], ["C", 0.5, 0.1667, 0.0681], ["C", 0.6667, 0.5, 0.0681], ["C", 0.8333, 0.8333, 0.0681], ["C", 0.6667, 1.0, 0.0681], ["C", 0.8333, 0.3333, 0.0681], ["C", 0.0, 0.6667, 0.0681], ["C", 0.0, 0.1667, 0.0681], ["Si", 0.1667, 0.5, 0.1092], ["Si", 0.3333, 0.8333, 0.1092], ["Si", 0.1667, 1.0, 0.1092], ["Si", 0.3333, 0.3333, 0.1092], ["Si", 0.5, 0.6667, 0.1092], ["Si", 0.5, 0.1667, 0.1092], ["Si", 0.6667, 0.5, 0.1092], ["Si", 0.8333, 0.8333, 0.1092], ["Si", 0.6667, 1.0, 0.1092], ["Si", 0.8333, 0.3333, 0.1092], ["Si", 0.0, 0.6667, 0.1092], ["Si", 0.0, 0.1667, 0.1092], ["C", 0.1667, 0.6667, 0.1229], ["C", 0.3333, 0.0, 0.1229], ["C", 0.1667, 0.1667, 0.1229], ["C", 0.3333, 0.5, 0.1229], ["C", 0.5, 0.8333, 0.1229], ["C", 0.5, 0.3333, 0.1229], ["C", 0.6667, 0.6667, 0.1229], ["C", 0.8333, 0.0, 0.1229], ["C", 0.6667, 0.1667, 0.1229], ["C", 0.8333, 0.5, 0.1229], ["C", 0.0, 0.8333, 0.1229], ["C", 0.0, 0.3333, 0.1229], ["Si", 0.1667, 0.6667, 0.1638], ["Si", 0.3333, 0.0, 0.1638], ["Si", 0.1667, 0.1667, 0.1638], ["Si", 0.3333, 0.5, 0.1638], ["Si", 0.5, 0.8333, 0.1638], ["Si", 0.5, 0.3333, 0.1638], ["Si", 0.6667, 0.6667, 0.1638], ["Si", 0.8333, 0.0, 0.1638], ["Si", 0.6667, 0.1667, 0.1638], ["Si", 0.8333, 0.5, 0.1638], ["Si", 0.0, 0.8333, 0.1638], ["Si", 0.0, 0.3333, 0.1638], ["C", 1.0, 0.5, 0.1774], ["C", 0.1667, 0.8333, 0.1774], ["C", 0.0, 0.0, 0.1774], ["C", 0.1667, 0.3333, 0.1774], ["C", 0.3333, 0.6667, 0.1774], ["C", 0.3333, 0.1667, 0.1774], ["C", 0.5, 0.5, 0.1774], ["C", 0.6667, 0.8333, 0.1774], ["C", 0.5, 1.0, 0.1774], ["C", 0.6667, 0.3333, 0.1774], ["C", 0.8333, 0.6667, 0.1774], ["C", 0.8333, 0.1667, 0.1774], ["Si", 1.0, 0.5, 0.2184], ["Si", 0.1667, 0.8333, 0.2184], ["Si", 0.0, 0.0, 0.2184], ["Si", 0.1667, 0.3333, 0.2184], ["Si", 0.3333, 0.6667, 0.2184], ["Si", 0.3333, 0.1667, 0.2184], ["Si", 0.5, 0.5, 0.2184], ["Si", 0.6667, 0.8333, 0.2184], ["Si", 0.5, 1.0, 0.2184], ["Si", 0.6667, 0.3333, 0.2184], ["Si", 0.8333, 0.6667, 0.2184], ["Si", 0.8333, 0.1667, 0.2184], ["C", 0.1667, 0.6667, 0.2321], ["C", 0.3333, 0.0, 0.2321], ["C", 0.1667, 0.1667, 0.2321], ["C", 0.3333, 0.5, 0.2321], ["C", 0.5, 0.8333, 0.2321], ["C", 0.5, 0.3333, 0.2321], ["C", 0.6667, 0.6667, 0.2321], ["C", 0.8333, 0.0, 0.2321], ["C", 0.6667, 0.1667, 0.2321], ["C", 0.8333, 0.5, 0.2321], ["C", 0.0, 0.8333, 0.2321], ["C", 0.0, 0.3333, 0.2321], ["H", 0.1667, 0.6667, 0.2553], ["H", 0.3333, 0.0, 0.2553], ["H", 0.1667, 0.1667, 0.2553], ["H", 0.3333, 0.5, 0.2553], ["H", 0.5, 0.8333, 0.2553], ["H", 0.5, 0.3333, 0.2553], ["H", 0.6667, 0.6667, 0.2553], ["H", 0.8333, 0.0, 0.2553], ["H", 0.6667, 0.1667, 0.2553], ["H", 0.8333, 0.5, 0.2553], ["H", 0.0, 0.8333, 0.2553], ["H", 0.0, 0.3333, 0.2553], ["O", 0.1749, 0.511, 0.6707], ["O", 0.5127, 0.9838, 0.7703], ["Ti", 0.346, 0.8374, 0.755], ["O", 0.903, 0.7858, 0.737], ["Ti", 0.8616, 0.3406, 0.9418], ["O", 0.8021, 0.3455, 0.6736], ["O", 0.4018, 0.7748, 0.7243], ["Si", 0.4204, 0.0299, 0.8545], ["O", 0.659, 0.337, 0.6281], ["O", 0.4823, 0.6312, 0.8019], ["Ti", 0.6779, 0.8164, 0.9228], ["O", 0.4968, 0.6467, 0.6753], ["O", 0.2913, 0.342, 0.8029], ["O", 0.1813, 0.2391, 0.7253], ["Ti", 0.1623, 0.7073, 0.8855], ["O", 0.7839, 0.8683, 0.7766], ["O", 0.2608, 0.4716, 0.758], ["O", 0.2951, 0.8659, 0.8634], ["O", 0.3464, 0.0415, 0.9176], ["Si", 0.5692, 0.1157, 0.7934], ["Ti", 0.9122, 0.4835, 0.7151], ["O", 0.1017, 0.0566, 0.8335], ["O", 0.2673, 0.7026, 0.7838], ["O", 0.6771, 0.3212, 0.9644], ["Ti", 0.9614, 0.9337, 0.8085], ["O", 0.0837, 0.401, 0.8089], ["Ti", 0.6737, 0.6965, 0.7983], ["O", 0.5053, 0.3095, 0.9174], ["O", 0.6517, 0.4812, 0.6738], ["Ti", 0.2504, 0.0638, 0.7271], ["O", 0.1696, 0.844, 0.9665], ["O", 0.1692, 0.8236, 0.6309], ["O", 0.9727, 0.5901, 0.75], ["O", 0.6484, 0.768, 0.7277], ["Ti", 0.9648, 0.3431, 0.6595], ["O", 0.9885, 0.3682, 0.7036], ["O", 0.3223, 0.643, 0.9644], ["Ti", 0.3403, 0.2097, 0.8992], ["O", 0.3778, 0.1524, 0.8648], ["O", 0.6864, 0.8416, 0.6297], ["Ti", 0.1721, 0.165, 0.6586], ["O", 0.0748, 0.7841, 0.9133], ["O", 0.6821, 0.8413, 0.9622], ["O", 0.5804, 0.2543, 0.7765], ["Ti", 0.3631, 0.5349, 0.9391], ["O", 0.4547, 0.058, 0.82], ["Si", 0.6506, 0.3349, 0.6627], ["O", 0.6825, 0.1853, 0.9184], ["O", 0.3029, 0.1389, 0.6302], ["Ti", 0.3308, 0.5026, 0.6549], ["O", 0.8497, 0.1813, 0.6318], ["Ti", 0.8142, 0.9744, 0.6585], ["O", 0.8035, 0.8177, 0.6754], ["Ti", 0.0997, 0.2197, 0.9347], ["O", 0.4887, 0.406, 0.7497], ["O", 0.7306, 0.9805, 0.9007], ["O", 0.8601, 0.4813, 0.9161], ["Ti", 0.1777, 0.9725, 0.9403], ["O", 0.7344, 0.1733, 0.8043], ["O", 0.8493, 0.1864, 0.9652], ["Si", 0.9178, 0.6937, 0.7642], ["O", 0.2323, 0.1224, 0.764], ["O", 0.0162, 0.8191, 0.7885], ["O", 0.6709, 0.9707, 0.6819], ["Ti", 0.1354, 0.2423, 0.8259], ["O", 0.7559, 0.6026, 0.7796], ["O", 0.1452, 0.3346, 0.8605], ["O", 0.305, 0.3383, 0.6728], ["O", 0.9997, 0.0215, 0.6317], ["Ti", 0.3631, 0.0176, 0.6565], ["O", 0.9985, 0.3044, 0.9189], ["Ti", 0.5471, 0.8004, 0.7003], ["O", 0.851, 0.6663, 0.9646], ["O", 0.8068, 0.6569, 0.6291], ["O", 0.8857, 0.0254, 0.7294], ["O", 0.3133, 0.8446, 0.6758], ["O", 0.0361, 0.024, 0.9626], ["O", 0.4947, 0.6749, 0.9158], ["O", 0.9863, 0.4835, 0.9659], ["Ti", 0.676, 0.6448, 0.6558], ["O", 0.0034, 0.4927, 0.6306], ["Si", 0.8068, 0.8634, 0.7412], ["O", 0.5694, 0.0571, 0.8695], ["Si", 0.5665, 0.3085, 0.7445], ["O", 0.3307, 0.1465, 0.9642], ["O", 0.1365, 0.0891, 0.9128], ["Ti", 0.8853, 0.6548, 0.9266], ["O", 0.4448, 0.1679, 0.7261], ["O", 0.0146, 0.6228, 0.6871], ["O", 0.9731, 0.1251, 0.7998], ["O", 0.5123, 0.1821, 0.6721], ["Si", 0.713, 0.1154, 0.8888], ["Ti", 0.0409, 0.402, 0.8795], ["O", 0.2243, 0.8917, 0.7383], ["O", 0.5034, 0.0222, 0.9649], ["Ti", 0.5218, 0.167, 0.9399], ["Ti", 0.0048, 0.2138, 0.7199], ["O", 0.7174, 0.3906, 0.7268], ["O", 0.8538, 0.2433, 0.8724], ["O", 0.8007, 0.7968, 0.8275], ["O", 0.9389, 0.2857, 0.7524], ["O", 0.0377, 0.5617, 0.8628], ["O", 0.1723, 0.335, 0.6293], ["O", 0.4808, 0.5051, 0.9636], ["O", 0.197, 0.576, 0.9023], ["O", 0.7809, 0.7318, 0.9115], ["Ti", 0.3024, 0.3193, 0.7609], ["Ti", 0.2802, 0.5444, 0.7927], ["O", 0.4778, 0.002, 0.6291], ["O", 0.274, 0.3517, 0.9164], ["O", 0.2081, 0.0509, 0.6833], ["O", 0.1756, 0.3394, 0.9664], ["Ti", 0.1649, 0.6831, 0.6597], ["Ti", 0.9189, 0.2594, 0.7901], ["O", 0.3168, 0.6555, 0.6297], ["O", 0.4987, 0.5242, 0.6289], ["O", 0.9913, 0.1652, 0.6763]]}, "definitions": "The barrier for holes is the channel's valence edge less the insulator's, and that for electrons is the insulator's conduction edge less the channel's. By our own rule, the glass's valence edge passes over one filled level for every 20 anions, which in oxides usually puts it 0.2 to 0.7 eV under the highest, and with nitrogen can put it further. Its conduction edge passes over up to as many empty levels that are spread over fewer than ten atoms.", "notes_on_the_results": {"known_limit": "Against 12 measured cases on GaN and SiC, ten of this method's conduction edges were within about 0.8 eV, as often high as low. MgO's was about 3 eV too low, and that of an oxide of Al and Ti 1.5 eV too high. So a change in the barrier for electrons between insulators was no better than predicting none. "}, "run_times": ["r²SCAN and HSE06 on the channel's crystal (8 atoms): 8 s on 16 vCPUs (Intel Xeon).", "melt, quench and vibrations of the glass with PET-MAD, 6 runs (105 atoms): 2,420 to 3,205 s each on 4 vCPUs (AMD EPYC).", "r²SCAN relaxation of the glass in the DFT code, 6 runs (105 atoms): 201 to 1,240 s each on 16 vCPUs (AMD EPYC, Intel Xeon).", "levels of the glass in the DFT code, once with HSE06 and twice with dielectric-dependent PBE0, 6 runs (105 atoms): 332 to 901 s each on 16 vCPUs (AMD EPYC, Intel Xeon).", "melt and quench of the insulator on the channel with PET-MAD, 10 runs (285 atoms): 580 to 1,775 s each on 16 vCPUs (AMD EPYC, Intel Xeon).", "r²SCAN relaxation of the stack in the DFT code, 10 runs (381 atoms): 153 to 373 s each on 16 vCPUs (AMD EPYC, Intel Xeon)."]}